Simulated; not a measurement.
{"formula": "AcPdTeO6", "space_group": "P-31c", "property": "orbital make-up of the electronic states", "method": {"name": "r²SCAN, with Löwdin's projections of the states", "program": "our DFT code", "known_error": "In our tests on 61 crystals, our DFT code and VASP agreed within 0.05 eV on a centre and 1 point on a share nine times in ten, but another choice of orbitals often changes a share by 10 to 60% of itself, and typically moves a centre by 0.1 eV, or by 0.3 for an early metal's d and 0.7 for a metal's p."}, "notes": ["Our DFT code projects the states on free atoms' orbitals, made orthogonal by Löwdin's method, and our own script averages over energy, so counts and shares are approximate.", "A shell's centre is the mean energy of the middle 80% of its filled states, over all its element's atoms, and its marks are the means around their 10% and 90% points. Its count includes its share of the bonds, so a formally empty shell has one too.", "What a shell has below the lowest energy that is counted, as in the 2s bands of N, O and F, is left out, so its count can be short.", "Energies are from the valence-band top, and states are counted down to −12 eV, or −17 for Te 5s. A shell may have gaps between its marks, so its centre is a mean and needn't be a level. Weight in a distant band can pull a mark far out, and the centre too.", "The shares of the highest filled and the lowest empty state are means over any states that are degenerate with them. Those within 0.3 eV can differ, since a flatter band nearby can outweigh that state.", "The rest of the states lies in shells that aren't named, such as most elements' outer s, or in no orbital, as between the atoms. Most metals' empty p shells aren't projected on, so their neighbours' counts and shares take in part of that weight.", "The d shell of Ac is wide enough to take in part of the neighbours' states, so its weight in the filled states can be too high.", "The f shell of Ac is empty in the free atom, so its count is mixed in from other states, and its weight in the filled states depends much on the projection.", "These states are calculated without spin–orbit coupling, which would split Te 5p.", "The remaining notes are on the crystal's structure and ground state.", "r²SCAN can choose the wrong magnetic order, or give one to a crystal that really has none."], "caution": "The crystal's structure or ground state is in some doubt; see the notes after the results.", "values": {"filled_shells": {"Pd 4d": {"electrons_per_atom": 8.2, "centre_eV": -3.44, "lower_mark_eV": -6.3, "upper_mark_eV": -1.2}, "Ac 6d": {"electrons_per_atom": 0.9, "centre_eV": -4.4, "lower_mark_eV": -7.1, "upper_mark_eV": -2.2}, "Ac 5f": {"electrons_per_atom": 0.4, "centre_eV": -3.73, "lower_mark_eV": -6.5, "upper_mark_eV": -1.8}, "Te 5s": {"electrons_per_atom": 0.7, "centre_eV": -10.44, "lower_mark_eV": -11.9, "upper_mark_eV": -8.4}, "Te 5p": {"electrons_per_atom": 1.2, "centre_eV": -6.67, "lower_mark_eV": -7.2, "upper_mark_eV": -4.1}, "O 2p": {"electrons_per_atom": 4.9, "centre_eV": -3.88, "lower_mark_eV": -6.7, "upper_mark_eV": -1.8}}, "shares_within_0.3_eV_of_the_valence_band_top_percent": {"O 2p": 50, "Pd 4d": 41, "Ac 6d": 2, "Te 5p": 1, "Ac 5f": 1, "the rest": 5}, "shares_within_0.3_eV_of_the_conduction_band_bottom_percent": {"Pd 4d": 46, "O 2p": 43, "Ac 6d": 2, "Te 5p": 1, "Ac 5f": 1, "the rest": 8}, "shares_of_the_highest_filled_state_percent": {"O 2p": 53, "Pd 4d": 40, "Ac 6d": 1, "Te 5p": 1, "Ac 5f": 1, "the rest": 5}, "shares_of_the_lowest_empty_state_percent": {"Pd 4d": 48, "O 2p": 38, "Ac 6d": 3, "Te 5p": 1, "Ac 5f": 1, "the rest": 9}}, "structure": {"cell": {"a": 5.339, "c": 10.706}, "sites": [["Pd", "2c", "1/3", "2/3", 0.25], ["Ac", "2b", 0, 0, 0], ["Te", "2d", "2/3", "1/3", 0.25], ["O", "12i", 0.024, 0.3824, 0.6468]], "relaxed_in": "r²SCAN", "starting_structure": "a calculated one from the Alexandria database"}, "ground_state": {"method": "r²SCAN", "program": "our DFT code", "energy_above_hull_meV_per_atom": 13, "magnetic_order": "antiferromagnetic"}, "notes_on_the_results": {"notes": ["The remaining notes are on the crystal's structure and ground state.", "A distortion to a lower symmetry strains the crystal by up to 1.7% and shifts atoms by up to 0.09 Å, which is averaged out in the structure that is given.", "Without a U, the gap in r²SCAN of a compound with moments on an open d shell can be several times too narrow."]}, "run_times": {"this_property": ["Our DFT code, r²SCAN single point with density of states (36 atoms, 54 k-points, 396-point k-mesh for the density of states, spin-polarised): 8.8 min on 16 vCPUs (Intel Xeon)."]}}